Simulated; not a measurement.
{"formula": "CaAgSb", "space_group": "P6_3/mmc", "property": "relaxed structure and formation energy", "method": {"name": "r²SCAN+rVV10", "program": "dft"}, "notes": ["A learned potential took the relaxation's first steps, and DFT finished it. No distortion of lower symmetry was looked for, except any that an order of spins or orbitals brings, so the crystal may be unstable against one.", "The values with spin–orbit coupling rest on a further run, with no atom moved. All the others leave it out.", "The hull is built from a list of measured and predicted phases of these elements, in the same method. Most of those were relaxed by a learned potential and then loosely by DFT, which in a few left the potential's cell as it was.", "In our tests the cohesive energies of 22 transition metals missed by 0.4 eV per atom on average, and a compound carries its elements' errors in proportion.", "The formation energy is relative to fcc Ca, fcc Ag and rhombohedral Sb."], "caution": "Some of these results are doubtful; see the notes after them.", "structure": {"cell": {"a": 4.695, "c": 7.935}, "sites": [["Ca", "2a", 0, 0, 0], ["Ag", "2c", "1/3", "2/3", 0.25], ["Sb", "2d", "1/3", "2/3", 0.75]], "relaxed_in": "r²SCAN+rVV10", "before_relaxation": {"source": "a calculated one from the Open Quantum Materials Database", "space_group": "P6_3/mmc", "cell": {"a": 4.73, "c": 8.006}, "sites": [["Ca", "2a", 0, 0, 0], ["Ag", "2c", "1/3", "2/3", 0.25], ["Sb", "2d", "1/3", "2/3", 0.75]]}}, "values": {"formation_energy_eV_per_atom": -0.779, "energy_above_hull_meV_per_atom": 26, "cohesive_energy_eV_per_atom": 3.51, "band_gap_eV": 0.0, "states_at_fermi_level_per_eV_per_atom": 0.02, "unenhanced_sommerfeld_coefficient_mJ_per_K2_per_mol_of_atoms": 0.05, "density_g_per_cm3": 5.91, "volume_Å3_per_atom": 25.25, "magnetic_order": "none", "formation_energy_with_spin_orbit_eV_per_atom": -0.779, "band_gap_with_spin_orbit_eV": 0.0, "states_at_fermi_level_with_spin_orbit_per_eV_per_atom": 0.03, "dimensions_of_bonding": 3, "is_polar": false, "nearest_neighbours_Å": {"Ag–Sb": 2.71, "Ca–Sb": 3.36}, "neighbours": {"Ca": "6 Sb at 3.36 Å, 6 Ag at 3.36 Å and 2 Ca at 3.97 Å", "Ag": "3 Sb at 2.71 Å and 6 Ca at 3.36 Å", "Sb": "3 Ag at 2.71 Å and 6 Ca at 3.36 Å"}, "lowest_mixture_of_other_formulas": [{"formula": "CaSb", "space_group": "P-62m", "share_of_atoms": 0.667, "formation_energy_eV_per_atom": -1.09, "structure_is_by_analogy": true}, {"formula": "Ag", "share_of_atoms": 0.333}], "energy_above_that_mixture_meV_per_atom": -52}, "measured": ["Measured on CaAgSb (Pnma): volume 24.75 Å³/atom (diffraction)."], "notes_on_the_results": {"notes": ["The states at the Fermi level are averaged over about 0.1 eV. Its bands overlap so little that this average may be what gives it most of them, so they and the Sommerfeld coefficient are only rough.", "The crystal lies 26 meV per atom above another structure of this formula, one built by analogy with a form of CaAgAs, in space group P-62m. That structure has a formation energy of −0.805 eV per atom and 24.4 Å³ per atom, and is listed with 9 atoms in its primitive cell. On its own mesh of k-points, that structure's gap is 0.2 eV in r²SCAN+rVV10 (a full calculation, which looks between those k-points, may find it up to 1 eV narrower, or closed).", "Another structure of this formula, a measured one (COD 1509165) in space group Pnma, lies 18 meV per atom below the crystal.", "No lower state came from starting with parallel spins.", "It has no gap, as the valence and conduction bands overlap, by at least 0.07 eV.", "With spin–orbit coupling it has no gap, as the valence and conduction bands overlap by at least 0.23 eV. Without it there is none, as they overlap by at least 0.07 eV. The two overlaps come from different k-points, so a change in them needn't all be the coupling's.", "Its bands, in r²SCAN+rVV10, touch or overlap only slightly, and that functional can close a real gap."], "on_the_method": {"known_error": "On compounds with a large volume per atom in our tests, it missed measured formation enthalpies by 0.06 eV per atom and volumes by 1.7% on average. Its competing phases and elements may have used any of our builds. Put on one zero, their energies agreed within 0.13 meV per atom in nine of ten, but about one magnetic run in fifty ended in another state."}}, "run_times": {"relaxation_and_ground_state": ["The learned potential PET-MAD, first guess at the structure, which DFT may not use (6 atoms): 10 s on 4 vCPUs (Intel Xeon).", "r²SCAN+rVV10 single point, 5 runs (6 atoms): from 9 s (320 k-points, light settings) to 16 s (320 k-points, spin-polarised, light settings) on 4 vCPUs (Intel Xeon), summing to 59 s.", "r²SCAN+rVV10 relaxation (6 atoms, 320 k-points, 5 steps): 15 s on 4 vCPUs (Intel Xeon).", "r²SCAN+rVV10 single point with band energies, 2 runs (6 atoms, 405 k-points): 4 s (bands at 138 k-points) and 10 s (bands at 382 k-points) on 16 vCPUs (AMD EPYC).", "r²SCAN+rVV10 single point with band energies (6 atoms, 405 k-points, bands at 8 k-points): 7 s on 4 vCPUs (Intel Xeon).", "r²SCAN+rVV10 single point with density of states (6 atoms, 144 k-points, 1,152-point k-mesh for the density of states): 19 s on 4 vCPUs (Intel Xeon).", "r²SCAN+rVV10+SOC single point with density of states (6 atoms, 144 k-points, 1,152-point k-mesh for the density of states): 9 s on 16 vCPUs (AMD EPYC).", "r²SCAN+rVV10+SOC single point with band energies (6 atoms, 144 k-points, bands at 9 k-points): 15 s on 4 vCPUs (Intel Xeon).", "Together these used 14 vCPU-minutes."]}}